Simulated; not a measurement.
{"formula": "LaMo2F11", "space_group": "Ibam", "property": "a calculation that gave no result", "of": {"calculation": "magnetocrystalline anisotropy", "settings": {"functional": "r2SCAN", "self-consistent": false}}, "method": {"name": "magnetocrystalline anisotropy, for the crystal as relaxed in r²SCAN+U (U = 2.7 eV on Mo)", "program": "dft"}, "notes": ["The remaining notes are on the crystal's structure and ground state.", "The gap in r²SCAN+U may be too narrow, but a U on Mo or W can also open a gap in a crystal that is really a metal.", "r²SCAN+U can choose the wrong magnetic order, or give one to a crystal that really has none."], "structure": {"cell": {"a": 7.6, "b": 9.888, "c": 11.204}, "sites": [["La", "4a", 0, 0, 0.25], ["Mo", "8j", 0.1353, 0.3205, 0], ["F", "4d", 0.5, 0, 0], ["F", "8j", 0.1348, 0.7179, 0], ["F", "16k", 0.0953, 0.1922, 0.1345], ["F", "16k", 0.2416, 0.0725, 0.3752]], "relaxed_in": "r²SCAN+U (U = 2.7 eV on Mo)", "starting_structure": "a calculated one from the Alexandria database"}, "ground_state": {"method": "r²SCAN+U", "program": "dft", "energy_above_hull_meV_per_atom": 8, "magnetic_order": "antiferromagnetic"}, "notes_on_the_results": {"notes": ["The anisotropy is not settled, since the spins' response to spin–orbit coupling could not be solved in second variation. Self-consistent runs, which don't need that response, weren't made."]}, "run_times": {"this_calculation": ["r²SCAN single point with force-theorem magnetic anisotropy, stopped by an error (28 atoms, 3×3×3 k-mesh, spin-polarised): 40 s on 16 vCPUs (AMD EPYC).", "r²SCAN single point (28 atoms, 3×3×3 k-mesh, spin-polarised): 1.8 min on 4 vCPUs (Intel Xeon).", "pymatgen, Ewald sums of magnetic dipoles: 1 s on 4 vCPUs (Intel Xeon).", "Together these used 18 vCPU-minutes."]}}